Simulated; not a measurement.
{"formula": "Ag2HgGeTeSe3", "space_group": "Cm", "property": "point defect", "of": {"defect": "Se vacancy", "site": ["Se", "2a", 0.8292, 0, 0.7017]}, "method": {"name": "HSE06 supercell at one k-point, with the atoms held where r²SCAN+rVV10 left them after a search in PBEsol, and corrected for its size", "program": "VASP 6.6.1, with our DFT code for the band gap and the permittivities, and pydefect 0.10.1 for the correction", "known_error": "Seven anion vacancies' levels were 0.5 eV from measured ones on average; those tests had no host whose gap r²SCAN closes."}, "notes": ["The remaining notes are on the crystal's structure and ground state.", "r²SCAN+rVV10 puts Cu's and Ag's filled d levels too high, so such a compound's gap is typically 0.6 to 1.1 eV too narrow, and can close."], "caution": "Some of these results are doubtful; see the notes after them.", "values": {"host_band_gap_eV": 0.39, "stable_charges": [0], "further_charges_may_be_stable": true, "transition_levels": []}, "structure": {"cell": {"a": 8.58, "b": 8.348, "c": 7.34, "beta": 124.38}, "sites": [["Ag", "4b", 0, 0.2219, 0], ["Hg", "2a", 0.4382, 0, 0.4843], ["Ge", "2a", 0.9499, 0, 0.4815], ["Te", "2a", 0.3164, 0, 0.7618], ["Se", "2a", 0.8292, 0, 0.7017], ["Se", "4b", 0.3602, 0.2722, 0.2441]], "relaxed_in": "r²SCAN+rVV10", "starting_structure": "a calculated one from the Open Quantum Materials Database"}, "ground_state": {"method": "r²SCAN+rVV10", "program": "our DFT code", "energy_above_hull_meV_per_atom": 30, "magnetic_order": "none"}, "notes_on_the_results": {"notes": ["Charges from +2 to 0 were calculated, in a supercell of 48 atoms whose images lie 11.2 Å apart. There, at one mean-value k-point, away from Γ, VASP relaxed seven defect structures with PBEsol, and then, with r²SCAN+rVV10, the best at each charge that the defect held. A relaxation stops, often at its first step in the second functional, once it is predicted to gain under 4 meV more in the first or 8 meV in the second, and that gain is counted. One that runs out of steps may have up to 50 meV left. The size correction (after Kumagai and Oba) uses a static permittivity taken as 12.7 to 17.7 by axis. In our DFT code's perturbation theory with r²SCAN a polar vibration is too near zero in frequency to fix the permittivity, and that vibration is taken as real and very soft. That functional gives this crystal next to no gap, so the permittivity is a rough one, from a coarse k-mesh that avoids the points of high symmetry. Of two sites it is on the one that is lowest at a charge of +2, by 0.08 eV in PBEsol. Its other charges were started only there, and on another site its levels may differ.", "VASP then ran HSE06 on one of the defect's structures and on the perfect cell, with the atoms held. Those are the states that were stable in r²SCAN or might become so, and the hybrid hasn't tested any other charge. The valence-band top is the perfect cell's highest level, moved by r²SCAN's step from its k-point to the true top, and the gap of 0.4 eV is HSE06's by our DFT code. Spin–orbit coupling is left out, and may narrow that gap by up to a few tenths of an eV.", "The defect is neutral at every Fermi level, with no level found in the gap. No positive state was found to be stable in the gap. No negative state was found to be stable in the gap.", "Counting from the valence-band top, the study from r²SCAN+rVV10's energies, in the same gap, has no level in the gap.", "At a charge of 0, its nearest Ge (at first 2.36 Å away) moves about 0.5 Å inwards, its 2 nearest Ag (at first 2.60 Å away) move about 0.85 Å inwards, and its nearest Hg (at first 2.78 Å away) moves about 0.45 Å outwards.", "No run was made at a negative charge, since the search stops where PBEsol shows no level of the defect's own for more electrons, so such a state isn't ruled out.", "In r²SCAN+rVV10 the crystal's bands meet or nearly do, so its step to the valence-band top is rough.", "The remaining notes are on the crystal's structure and ground state.", "The crystal's relaxation moved far from the starting structure."]}, "run_times": {"this_property": ["Our DFT code, r²SCAN single point (8 atoms, 45 k-points): 9 s on 4 vCPUs (AMD EPYC).", "Our DFT code, r²SCAN single point (8 atoms, 384 k-points): 16 s on 16 vCPUs (AMD EPYC).", "Our DFT code, r²SCAN single point with band energies (8 atoms, 200 k-points, bands at 303 k-points): 32 s on 16 vCPUs (AMD EPYC).", "Our DFT code, r²SCAN single point with band energies, 3 runs (8 atoms): from 10 s (100 k-points, bands at 4 k-points) to 26 s (200 k-points, bands at 16 k-points) on 4 vCPUs (AMD EPYC), summing to 61 s.", "Our DFT code, HSE06 single point with band energies, 3 runs (8 atoms, 75 k-points): from 2.4 min (bands at 3 k-points) to 2.9 min (bands at 5 k-points) on 16 vCPUs (AMD EPYC), summing to 8.0 min.", "Our DFT code, HSE06 single point (8 atoms, 75 k-points): 1.9 min on 16 vCPUs (AMD EPYC).", "Our DFT code, r²SCAN DFPT permittivity and Born charges with their ground state (8 atoms, 36 k-points): 2.4 min on 16 vCPUs (AMD EPYC).", "Our DFT code, r²SCAN DFPT Γ-point phonons with their ground state (8 atoms, 36 k-points): 12 min on 16 vCPUs (AMD EPYC).", "pydefect, finite-size charge corrections, 4 runs: 2 to 3 s each on 4 vCPUs (AMD EPYC), summing to 9 s.", "Its runs, timed or not, include those on the perfect crystal, and the semilocal search for the defect's structures."]}}